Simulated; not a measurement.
{"formula": "CuAlSe2", "space_group": "I-42d", "property": "point defect", "of": {"defect": "Cr on Cu's site"}, "method": {"name": "HSE06 supercell at one k-point, with the atoms held where r²SCAN left them after a search in PBEsol, and corrected for its size", "program": "VASP 6.6.1, with our DFT code for the band gap and the permittivities, and pydefect 0.10.1 for the correction", "known_error": "Twelve levels of V to Ni in five semiconductors, none an oxide or halide, lay 0.2 eV too near the valence band on average and up to 0.75."}, "notes": ["Charges from +3 to −3 were calculated, in a supercell of 48 atoms whose images lie 10.4 Å apart. There, at one k-point, VASP relaxed 36 defect structures with PBEsol, and then, with r²SCAN, the best at each charge that the defect held. A relaxation stops, often at its first step in the second functional, once it is predicted to gain under 4 meV more in the first or 8 meV in the second, and that gain is counted. One that runs out of steps may have up to 50 meV left. The size correction (after Kumagai and Oba) uses a static permittivity of 8.8 to 9.0 by axis.", "Where Cr has a partly filled d or f shell, its levels are less sure, since its structures and spins are r²SCAN's, and a hybrid too can misplace such a shell.", "Only the nearest neighbours are listed, so longer bonds may be left out.", "The remaining notes are on the crystal's structure and ground state.", "r²SCAN puts Cu's and Ag's filled d levels too high, so such a compound's gap is typically 0.6 to 1.1 eV too narrow, and can close."], "structure": {"cell": {"a": 5.595, "c": 11.046}, "sites": [["Cu", "4a", 0, 0, 0], ["Al", "4b", 0, 0, 0.5], ["Se", "8d", 0.2526, 0.25, 0.125]], "relaxed_in": "r²SCAN", "starting_structure": "a measured one from the Crystallography Open Database"}, "values": {"host_band_gap_eV": 2.28, "stable_charges": [1, 0], "transition_levels": [{"charges": "+1/0", "above_valence_band_eV": 0.79, "below_conduction_band_eV": 1.49}]}, "ground_state": {"method": "r²SCAN", "program": "our DFT code", "energy_above_hull_meV_per_atom": 0, "magnetic_order": "none"}, "notes_on_the_results": {"notes": ["VASP then ran HSE06 on three of the defect's structures and on the perfect cell, with the atoms held. Those are the states that were stable in r²SCAN or might become so, and the hybrid hasn't tested any other charge. The valence-band top is the perfect cell's highest level, moved by r²SCAN's step from its k-point to the true top, and the gap of 2.3 eV is HSE06's by our DFT code.", "As the Fermi level rises through the gap, the defect's charge goes from +1 to 0. (+1/0) lies 0.79 eV above the valence-band top and 1.49 eV below the conduction-band bottom. No negative state was found to be stable in the gap.", "Counting from the valence-band top, the study from r²SCAN's energies, in the same gap, has (+1/0) at 0.89 eV.", "At a charge of +1, with four unpaired electrons and 96% of the atoms' spin on one Cr, it has 4 Se at 2.51 Å, where Cu had 4 Se at 2.42 Å. At a charge of 0, with five unpaired electrons and 96% of the atoms' spin on one Cr, it has 4 Se at 2.54 Å, where Cu had 4 Se at 2.42 Å."]}, "run_times": {"this_property": ["Our DFT code, r²SCAN single point (8 atoms, 75 k-points): 9 s on 4 vCPUs (Intel Xeon).", "Our DFT code, HSE06 single point with band energies (8 atoms, 75 k-points, bands at 1 k-point): 74 s on 16 vCPUs (Intel Xeon).", "Our DFT code, r²SCAN single point with band energies (8 atoms, 147 k-points, bands at 4 k-points): 14 s on 4 vCPUs (Intel Xeon).", "Our DFT code, r²SCAN DFPT Γ-point phonons, permittivity and Born charges with their ground state (8 atoms, 5×5×5 k-mesh, 6×6×6 k-mesh for the field's response in a reduced basis): 4.8 min on 16 vCPUs (Intel Xeon).", "pydefect, finite-size charge corrections, 40 runs: 2 to 3 s each on 4 vCPUs, summing to 88 s.", "Its runs, timed or not, include those on the perfect crystal, and the semilocal search for the defect's structures."]}}